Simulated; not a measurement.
{"formula": "NiPd9Pt2", "space_group": "P4/mmm", "property": "Bader charges", "method": {"name": "r²SCAN, with Bader's analysis of the density", "program": "our DFT code", "known_error": "In our tests on over 100 crystals, our DFT code's and VASP's mean charges of an element differed by 0.01 e in the median, and by about 0.3 e at most, in perchlorates, where our DFT code's match a calculation with all the electrons."}, "notes": ["Sites are numbered by element in the order of the structure's list, and are given only where an element's atoms differ by 0.05 e or more.", "A Bader charge is not an oxidation state: in a salt it's usually smaller, and in an alloy it also counts how the atoms share the space.", "Our own script averages the atoms' charges, and gives any maximum of the density on a bond between two like atoms of a non-metal or metalloid to those atoms.", "Electrons between the atoms, as in an electride, count as an atom's unless the density has a maximum there.", "The values leave out spin–orbit coupling.", "The remaining notes are on the crystal's structure and ground state.", "r²SCAN can give a metal moments that are too large, or that the real one lacks, and can choose the wrong order."], "values": {"mean_charges_e": {"Ni": 0.38, "Pd": 0.01, "Pt": -0.23}, "charges_of_unlike_sites_e": {"Pd1": -0.08, "Pd2": 0.08, "Pd3": 0.06, "Pd4": -0.03}, "mean_basin_volumes_Å3": {"Ni": 11.2, "Pd": 14.6, "Pt": 16.9}}, "structure": {"cell": {"a": 3.882, "c": 11.701}, "sites": [["Ni", "1a", 0, 0, 0], ["Pd", "1c", 0.5, 0.5, 0], ["Pd", "2e", 0, 0.5, 0.5], ["Pd", "2h", 0.5, 0.5, 0.329], ["Pd", "4i", 0, 0.5, 0.1596], ["Pt", "2g", 0, 0, 0.3312]], "relaxed_in": "r²SCAN", "starting_structure": "a calculated one from the Alexandria database"}, "ground_state": {"method": "r²SCAN", "program": "our DFT code", "energy_above_hull_meV_per_atom": 34, "magnetic_order": "ferromagnetic"}, "run_times": {"this_property": ["Our DFT code, r²SCAN single point with Bader charges (12 atoms, 486 k-points, spin-polarised): 32 s on 16 vCPUs (AMD EPYC)."]}}